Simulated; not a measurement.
{"formula": "Nb3Pt", "space_group": "Pm-3n", "property": "surface energy and work function", "of": {"face": "(1 0 0)", "terminations": ["Nb, with Nb2Pt at 1.29 Å beneath it as cut", "Nb2Pt, with Nb at 1.29 Å beneath it as cut"]}, "method": {"name": "r²SCAN on a slab", "program": "dft", "known_error": "In our r²SCAN tests, work functions were 0.2 eV too low on average and up to 0.7 (37 faces of 16 crystals), and five elements' mean surface energies within 21% of measurement; compounds' are untested."}, "notes": ["The surface stress is rough: in our test on one face of a metal, it went from 0.8 to 1.9 N/m with the mesh and the thickness.", "The cut breaks 33.7 Nb–Nb (2.59 to 3.17 Å) and 22.4 Nb–Pt (2.89 Å) bonds per nm², for the two new faces together.", "The slab's two sides differ, so its energy and stress are their means, and any pair of numbers is in the order of the terminations.", "The slab is bare and stoichiometric. A learned potential (PET-OMat) chose its cut and starting positions, from which r²SCAN relaxed it, with its middle held. A reconstruction may have been missed, and no other thickness was tried.", "The values leave out spin–orbit coupling."], "structure": {"cell": {"a": 5.171}, "sites": [["Nb", "6c", 0.25, 0, 0.5], ["Pt", "2a", 0, 0, 0]], "relaxed_in": "r²SCAN", "starting_structure": "a measured one from the Crystallography Open Database", "slab": {"atoms": 24, "thickness_A": 15.5, "surface_cell": {"a": 5.17, "b": 5.17, "gamma": 90.0}}}, "values": {"mean_surface_energy_J_per_m2": 2.53, "work_function_eV": [3.77, 4.37], "mean_tensile_surface_stress_averaged_over_directions_N_per_m": 3.0, "outer_atoms_move_out_from_slab_middle_A": [{"Nb": -0.15}, {"Nb": -0.12, "Pt": -0.23}]}, "ground_state": {"method": "r²SCAN", "program": "dft", "energy_above_hull_meV_per_atom": 0, "magnetic_order": "none"}, "notes_on_the_results": {"notes": ["Another cut of this face gives 2.51 J/m²."]}, "run_times": {"this_property": ["The learned potential PET-OMat, first guess at the structure, which DFT may not use (8 atoms): 10 s on 4 vCPUs (AMD EPYC).", "The learned potential PET-OMat, screening and relaxations of candidate slabs, 3 runs (at most 112 atoms): from 44 s (1 face) to 3.0 min (8 faces) on 16 vCPUs (AMD EPYC), summing to 4.7 min.", "r²SCAN relaxation in a fixed cell, 6 runs (cell with vacuum): from 2.2 min (24 atoms, 35 k-points, 7 steps) to 19 min (48 atoms, 21 k-points, 7 steps) on 16 vCPUs, summing to 49 min.", "r²SCAN single point, 9 runs: from 12 s (16 atoms, 832 k-points) to 12 min (64 atoms, 40 k-points, cell with vacuum) on 16 vCPUs (AMD EPYC), summing to 24 min.", "r²SCAN single point, 3 runs (8 atoms): from 20 s (1,573 k-points) to 68 s (1,584 k-points) on 4 vCPUs (AMD EPYC), summing to 2.4 min.", "Together these used 21 vCPU-hours.", "These runs were for 6 cuts of its faces together."]}}